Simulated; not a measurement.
{"property": "XPS core-level shifts at a defect", "host": "4H-SiC", "formula": "SiC", "space_group": "P6_3mc", "defect": "As on a site of Si next to Cl on a site of C", "symbol": "As_Si–Cl_C(0)", "charge": 0, "series": ["Core-level shifts of As in 4H-SiC", "Core-level shifts of Cl in 4H-SiC", "Core-level shifts of the host's atoms around a guest on a site of Si next to Cl on a site of C in 4H-SiC"], "method": "Every value is calculated by DFT, and not measured, in the plane-wave PAW program VASP 6.6.1. The cell has 160 sites, on a lattice from r²SCAN in our DFT code, with one mean-value k-point, a cutoff of 410 eV and the PAW files As_GW, C, Cl_GW and Si_GW. The start is the lowest state of this charge in an earlier search of many sites, shapes and spins, in r²SCAN and HSE06. Its relaxation is in the meta-GGA r²SCAN, as a closed shell. That state's bonds, charges and core levels are used to choose at most three atoms, within 5.5 Å of the defect. On that structure, r²SCAN, the screened hybrid HSE06 and the GGA PBEsol give each one's binding energy as the difference of two total energies (ΔSCF), without and with a whole core hole. Its electron leaves the cell, the valence electrons relax, and the atoms and the other core electrons are held. The hole has no spin, and there is no spin–orbit coupling. Such an energy holds a constant of the PAW file, so only its shift is given, from a reference in the same supercell. Our own code aligns each cell with the perfect one by its far atoms' core levels, and takes out the potential of a charged defect's images, as Kumagai and Oba's point charges (Phys. Rev. B 89, 195205) in the crystal's calculated static permittivity. Bader charges are from critic2, with the smooth valence density summed in the whole density's basins, so they can differ from all-electron ones. The warm-ups start from neutral atoms' density, which in a charged cell draws a harmless warning from VASP's mixer (BRMIX).", "definitions": "A positive shift is to a higher binding energy. It's that between two peaks of one sample, with one Fermi level, in the limit of few defects. A defect that moves the Fermi level also moves all the peaks together, which isn't counted. A charged defect's own potential is counted, with no screening by free carriers or by a nearby defect of the other sign. The initial-state part is from the Kohn–Sham core level in the ground state, and the screening part is the rest, which is negative where the electrons screen the hole better than at the reference. The final state is the one that an SCF with a closed shell reached, and there are no satellites, widths or intensities. Few atoms lie beside a dilute defect, so a shift doesn't show that its peak could be seen. A small v is a vacancy.", "lab_check": "This method missed its lab check, whose mark was a mean miss of 25%. On 36 shifts of a host's atom with one or two known bonds changed, r²SCAN's mean miss was 0.63 eV, or 56% of the measured shifts' mean size (59% in HSE06 and 52% in PBEsol). Of the 34 that were measured at 0.3 eV or more, it gave 33 the right sign and 1 almost no shift, but it gave the smaller shift of Si–H in silicon the wrong sign. All are lines of O, C, Si, Ge or As, so no metal's line was checked, and none was measured at a lone defect in a bulk crystal. They are of the same bond at a surface, at an interface or in a film, where its strain, screening and charge differ. Our shift was too large in 13 of the 14 where our defect was charged (mostly O–H), and too small in 15 of the 22 where it was neutral. On 6 shifts between two forms of a guest, mostly in heavily doped or implanted samples, r²SCAN's mean miss was 2.55 eV (89%), with every sign right. Most of that miss is from two shifts in SiO₂ between forms of opposite charge, which it made about 2.5 times too large.", "known_error": "In our tests in r²SCAN, a cell about twice as large moved 35 shifts at 16 charged defects by a mean 0.02 eV (1.5% of their mean size) and at most 0.08, and 12 shifts at 6 neutral ones by a mean 0.04 eV (6%) and at most 0.15, at a deep defect in silicon. A cutoff of 600 eV with harder PAW files for the light elements moved 20 shifts by a mean 0.01 eV (0.7%). Like atoms' core levels in the perfect cells differ by up to 0.04 eV, and mostly by under 0.01, so a shift of under 0.1 eV means little. Searching 61 defects again, with three times the random moves, found a lower state at 7 of their 183 stable charges (4%).", "notes": ["This PAW file for As freezes the shallow 3d shell that holds the hole, which can put its shifts off, above all beside O or F. ", "In our tests on a few gas molecules, the frozen core of this PAW file for Si made Si 2p shifts about 10% larger than all-electron ΔSCF's in PySCF with bonds to F or Cl, and about 20% with bonds to O."], "lines": [{"line": "As 3d", "atom": "As1", "which": "the defect's own As", "neighbours_in_r²SCAN": "3 C at 1.91 to 1.92 Å and 3 Si at 2.52 Å", "Bader_charge_in_r²SCAN_e": 0.62, "against": "the line of As_Si(+1) in the same crystal", "note": "With the hole the lowest empty level lies only 0.13 eV in r²SCAN and 0.13 eV in PBEsol above the highest filled one, at this k-point. So some charge may have fallen towards that hole, or another final state may lie close by, and this shift is less sure.", "shift_eV": {"r²SCAN": -1.78, "HSE06": -1.81, "PBEsol": -1.65}, "agreement_between_methods": "The three methods agree on the sign. They span 0.16 eV, or 9% of their mean size.", "parts_in_r²SCAN_eV": {"initial_state": -1.63, "screening": -0.15}, "alignment_and_images_included_in_r²SCAN_eV": -0.22, "reference_sites_in_r²SCAN": [{"neighbours": "4 C at 1.92 Å", "Bader_charge_e": 1.34}]}, {"line": "Cl 2p", "atom": "Cl2", "which": "the defect's own Cl", "neighbours_in_r²SCAN": "3 Si at 2.18 to 2.60 Å and 1 As at 2.76 Å", "Bader_charge_in_r²SCAN_e": -0.87, "against": "the line of Cl_C(+3) in the same crystal", "shift_eV": {"r²SCAN": -2.2, "HSE06": -2.21, "PBEsol": -2.11}, "agreement_between_methods": "The three methods agree on the sign. They span 0.10 eV, or 5% of their mean size.", "parts_in_r²SCAN_eV": {"initial_state": -2.33, "screening": 0.13}, "alignment_and_images_included_in_r²SCAN_eV": -0.94, "reference_sites_in_r²SCAN": [{"neighbours": "4 Si at 2.28 to 2.38 Å", "Bader_charge_e": -0.92}]}, {"line": "Si 2p", "atom": "Si11", "which": "the Si whose bonds the defect changes most, or one of several such, which is on or near a site of its own, 2.6 Å from the nearest part of the defect", "neighbours_in_r²SCAN": "3 C at 1.85 Å and 3 Si at 2.48 to 2.50 Å", "Bader_charge_in_r²SCAN_e": 1.95, "against": "the line of Si on the same kind of site in the perfect crystal", "shift_eV": {"r²SCAN": -1.12, "HSE06": -1.19, "PBEsol": -0.94}, "shift_from_the_mean_line_of_all_its_sites_eV": {"r²SCAN": -1.14, "HSE06": -1.21, "PBEsol": -0.96}, "agreement_between_methods": "The three methods agree on the sign. They span 0.25 eV, or 23% of their mean size.", "parts_in_r²SCAN_eV": {"initial_state": -0.61, "screening": -0.51}, "alignment_and_images_included_in_r²SCAN_eV": 0.12, "reference_sites_in_r²SCAN": [{"is_this_atom's": true, "share": 0.5, "neighbours": "4 C at 1.88 to 1.89 Å", "Bader_charge_e": 2.74, "shift_from_the_mean_eV": -0.02}, {"share": 0.5, "neighbours": "4 C at 1.89 to 1.90 Å", "Bader_charge_e": 2.73, "shift_from_the_mean_eV": 0.02}]}], "structure_in_r²SCAN": {"shape": "One As lies 0.80 Å from a 4-fold site of Si, with 3 C at 1.91 to 1.92 Å and 3 Si at 2.52 Å. One Cl lies on a 4-fold site of C, with 3 Si at 2.18 to 2.60 Å and 1 As at 2.76 Å. Those two atoms are 2.76 Å apart. Of the host's other atoms, these have drawn together: Si–Si from 3.08 to 2.48 Å, Si–Si from 3.08 to 2.48 Å and Si–Si from 3.08 to 2.50 Å. The site of Si that holds As is of kind 2 of 2, which has 4 C at 1.89 to 1.90 Å in the perfect crystal. The site of C that holds Cl is of kind 1 of 2, which has 4 Si at 1.88 to 1.90 Å in the perfect crystal.", "largest_force_eV_per_Å": 0.03, "triplet_above_the_closed_shell_at_this_structure_and_k_point_eV": 0.87, "nearest_and_most_shifted_atoms": {"columns": "atom, x, y and z (Å from the defect's middle), Bader charge (e), and initial-state shift (eV; As 3d, C 1s, Cl 2p and Si 2p) from its own site in the perfect crystal, or for one of the defect's own atoms from its reference", "rows": ["As1 -0.003 0.004 -1.377 +0.62 -1.63", "Cl2 0.003 -0.004 1.378 -0.87 -2.33", "C3 -0.001 1.912 -1.240 -2.26 +0.66", "C4 1.651 -0.954 -1.234 -2.27 +0.73", "C5 -1.656 -0.955 -1.231 -2.27 +0.73", "Si6 -1.787 -1.040 2.054 +2.73 +0.99", "Si7 1.792 -1.045 2.061 +2.72 +0.94", "Si8 -1.547 -0.888 -3.154 +2.73 +0.12", "Si9 1.537 -0.889 -3.157 +2.73 +0.14", "Si10 -0.002 1.787 -3.156 +2.73 +0.11", "Si11 -0.001 2.459 2.203 +1.95 -0.61", "C12 -1.567 0.908 -3.757 -2.73 +0.00", "C13 1.561 0.906 -3.759 -2.73 +0.00", "C14 -0.005 -1.807 -3.756 -2.73 +0.01", "C15 1.559 -0.903 3.868 -2.75 +0.33", "C16 -1.563 -0.908 3.862 -2.75 +0.37", "C17 -3.104 -0.004 1.328 -2.74 +0.42", "C18 -1.552 -2.703 1.328 -2.74 +0.43"]}, "references": {"As_Si(+1)": "One As lies on a 4-fold site of Si, with 4 C at 1.92 Å. The site of Si that holds As is of kind 1 of 2, which has 4 C at 1.88 to 1.89 Å in the perfect crystal.", "Cl_C(+3)": "One Cl lies on a 4-fold site of C, with 4 Si at 2.28 to 2.38 Å. The site of C that holds Cl is of kind 2 of 2, which has 4 Si at 1.89 Å in the perfect crystal."}, "primitive_cell_Å": ["3.0779 0.0000 0.0000", "-1.5390 2.6655 0.0000", "0.0000 0.0000 10.0772"], "supercell_matrix": [[0, 4, 0], [2, -1, -1], [-5, -2, 0]], "nearest_image_Å": 12.3}, "run_times": ["r²SCAN relaxation in VASP, with core levels and a triplet's single point, 3 runs (160 atoms): 345 to 716 s each on 16 vCPUs (AMD EPYC).", "r²SCAN relaxation of the perfect cell in VASP, with core levels and Bader charges (160 atoms): 369 s on 16 vCPUs (AMD EPYC).", "r²SCAN single point in VASP, and its Bader charges in critic2, 4 runs (160 atoms): 140 to 294 s each on 16 vCPUs (AMD EPYC, Intel Xeon).", "r²SCAN single points without a core hole and with each, in VASP, from a semilocal warm-up, 5 runs (160 atoms): 379 to 752 s each on 16 vCPUs (AMD EPYC).", "HSE06 single point without a core hole, in VASP, from a semilocal warm-up, 4 runs (160 atoms): 331 to 722 s each on 16 vCPUs (AMD EPYC, Intel Xeon).", "HSE06 single point with a core hole, in VASP, from a semilocal warm-up, 9 runs (160 atoms): 396 to 755 s each on 16 vCPUs (AMD EPYC, Intel Xeon).", "PBEsol single points without a core hole and with each, in VASP, from a semilocal warm-up, 5 runs (160 atoms): 153 to 450 s each on 16 vCPUs (AMD EPYC, Intel Xeon).", "PBEsol single point without a core hole, in VASP, from a semilocal warm-up (160 atoms): 72 s on 16 vCPUs (AMD EPYC)."]}